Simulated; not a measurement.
{"material": "PbZr₀.₅Hf₀.₅O₃/LaScO₃ on LaScO₃(001)", "family": "junctions of perovskite oxides", "design": {"substrate": "LaScO3", "face": "001", "first": "PbZr0.5Hf0.5O3", "second": "LaScO3"}, "junction": "PbZr₀.₅Hf₀.₅O₃/LaScO₃ on LaScO₃(001)", "structure": "perovskite", "substrate": "LaScO₃", "face": "(001)", "method": {"program": "dft", "version": "0.2.0 for most permittivities and relaxations of superlattices", "settings": "PAW at 520 eV. Each layer is relaxed in r²SCAN as a strained bulk crystal. Its band edges are those of a dielectric-dependent hybrid, which is PBE0 with its share of exact exchange set once to the inverse of the layer's electronic permittivity in r²SCAN. r²SCAN adds the shifts from a finer k-mesh and from spin–orbit coupling. The potentials at the atoms of an r²SCAN superlattice line up the two layers, whose middles are held while the interfaces relax, and the barriers are the mean of its two interfaces'."}, "check_against_measurements": {"summary": "The barrier for holes was compared with five measured junctions (Schafranek et al., 2011; Treske et al., 2015; Baniecki et al., 2017; Kim et al., 2019; Hoffmann et al., 2026), which are too few for a verdict. Two of the five are photoemission values that their authors think 0.3 and 0.4 eV too small, and two more junctions were left out since laboratories disagree. Its mean error was 0.58 eV in a value, more than the measured values' mean size of 0.34 eV, and 0.43 eV in a change between two junctions, which beats predicting no change (0.73 eV) only through one of the five. Two barriers calculated as 1.1 eV were measured as 0.16 and 0.30 eV, and one calculated as −0.54 eV as 0.15 eV. HSE06, which hadn't been chosen beforehand, did better on the same five, with 0.37 eV in a value and 0.16 eV in a change. The barrier for electrons did worse than predicting no change, with a mean error of 1.2 eV on six junctions, whose values were derived from valence offsets and gaps, or from tunnelling fits that their authors call underestimates (Kim et al., 2017 and 2019; Cho et al., 2021). Alloys and the gaps are unchecked.", "properties": {"barrier for holes": {"bar": "missed, with too few cases, an error in a change of 0.43 eV, against a bar of 0.35 and 0.73 for predicting no change, and an error in a value of 0.58 eV, against a bar of 0.17", "least_change_taken_as_resolved": "0.75 eV"}}, "failed": {"barrier for electrons": "an error in a change of 0.83 eV, against a bar of 0.13 and 0.27 for predicting no change"}}, "warnings": "An alloy is one small ordered cell, the interfaces are undoped, and the atoms don't vibrate. Whether a layer could be grown, or would relax its strain, separate or take another structure, is untested. Each bulk layer keeps a centre of inversion, so a ferroelectric is calculated unpolarised. The superlattice's free planes can polarise. In five junctions with a titanate, barring their moves in the plane changed the r²SCAN line-up by up to 0.05 eV. Relaxed in the DFT code's r²SCAN, eleven alloys' lattice constants lay from 0.1% below to 0.8% above the interpolated ones, so an alloy's strains can be out by that much. Two B cations in equal amounts are in rock-salt order, whose gap may be far from a random alloy's. The layers share an AO plane at one interface and a BO₂ plane at the other, and the barriers are the mean of the two. Those planes leave no charge even where the cations' valences differ, so any electron gas is left out.", "definitions": "The barrier for electrons is the second layer's conduction edge less the first's, and that for holes is the first's valence edge less the second's. Of the four methods, the last is the result, and the only one that the check against measurements speaks of. The substrate only sets the lattice in the plane. Strain is positive under tension, against a lattice that in an alloy is interpolated linearly between calculated ones.", "barriers_from_the_first_layer_into_the_second_eV": {"r²SCAN": {"electrons": 0.9, "holes": 0.434}, "HSE06": {"electrons": 1.411, "holes": 0.697}, "dielectric-dependent hybrid": {"electrons": 1.491, "holes": 0.871}, "that hybrid with spin–orbit coupling": {"electrons": 1.872, "holes": 0.853}}, "calculated_alignment": "straddling (type I)", "layers": [{"material": "PbZr₀.₅Hf₀.₅O₃", "is_an_ordered_model_of_an_alloy": true, "strains_along_the_cell_vectors_in_the_plane_percent": [-1.66, -1.66], "principal_strains_in_the_plane_percent": [-1.66, -1.66], "strain_along_the_growth_percent": 1.52, "mean_bonds_A": {"Zr–O": 2.097, "Hf–O": 2.081}, "mean_B_O_B_angles_degrees": {"in the plane": 155.8, "across the plane": 161.3}, "electronic_permittivity_r2scan": 5.86, "share_of_exact_exchange": 0.171, "orbitals_of_the_edges_r2scan": {"valence": {"O 2p": 0.757, "Pb 6s": 0.234}, "conduction": {"O 2s": 0.149, "O 2p": 0.086, "Zr 4s": 0.006, "Zr 5s": 0.005, "Zr 4d": 0.028, "Hf 5d": 0.024, "Pb 6p": 0.692}}, "gap_eV": {"r²SCAN": 3.103, "HSE06": 3.668, "dielectric-dependent hybrid": 3.81, "that hybrid with spin–orbit coupling": 3.443}, "structure_before_relaxing_A": {"symbols": ["O", "O", "O", "O", "O", "O", "O", "O", "O", "O", "O", "O", "Zr", "Hf", "Hf", "Zr", "Pb", "Pb", "Pb", "Pb"], "cell": [[5.733, 0.0, 0.0], [0.0, 5.733, 0.0], [0.0, 0.0, 8.32741]], "positions": [[1.289925, 1.576575, -0.208207], [4.156425, 1.289925, 0.208207], [1.576575, 4.443075, -0.208207], [4.443075, 4.156425, 0.208207], [0.28662, 0.0, 2.081853], [2.57988, 2.8665, 2.081853], [1.289925, 1.576575, 4.371912], [4.156425, 1.289925, 3.955498], [1.576575, 4.443075, 4.371912], [4.443075, 4.156425, 3.955498], [-0.28662, 0.0, 6.245558], [3.15312, 2.8665, 6.245558], [0.0, 0.0, 0.0], [2.8665, 2.8665, 0.0], [0.0, 0.0, 4.163705], [2.8665, 2.8665, 4.163705], [2.8665, 0.0, 2.081853], [0.0, 2.8665, 2.081853], [2.8665, 0.0, 6.245558], [0.0, 2.8665, 6.245558]]}, "structure_after_relaxing_A": {"symbols": ["O", "O", "O", "O", "O", "O", "O", "O", "O", "O", "O", "O", "Zr", "Hf", "Hf", "Zr", "Pb", "Pb", "Pb", "Pb"], "cell": [[5.733, 0.0, 0.0], [0.0, 5.733, 0.0], [0.003471, 0.0, 8.369479]], "positions": [[1.185069, 1.693087, 8.127818], [4.036246, 1.181011, 0.238795], [1.700225, 4.551989, 8.130684], [4.551402, 4.039913, 0.241661], [0.341484, 0.046309, 2.102389], [2.526751, 2.912809, 2.08235], [1.171481, 1.685489, 4.423535], [4.049833, 1.173413, 3.943079], [1.686637, 4.559587, 4.4264], [4.564989, 4.047511, 3.945944], [5.394987, -0.046309, 6.26709], [3.209719, 2.820191, 6.287128], [0.0, -0.0, 0.0], [2.8665, 2.8665, 0.0], [0.001735, -0.0, 4.184739], [2.868235, 2.8665, 4.184739], [2.859356, -0.09327, 2.09044], [0.008879, 2.77323, 2.0943], [2.877114, 0.09327, 6.279039], [-0.005409, 2.95977, 6.275179]]}}, {"material": "LaScO₃", "is_an_ordered_model_of_an_alloy": false, "strains_along_the_cell_vectors_in_the_plane_percent": [0.0, 0.0], "principal_strains_in_the_plane_percent": [0.0, 0.0], "strain_along_the_growth_percent": -0.12, "mean_bonds_A": {"Sc–O": 2.104}, "mean_B_O_B_angles_degrees": {"in the plane": 149.3, "across the plane": 147.5}, "electronic_permittivity_r2scan": 4.64, "share_of_exact_exchange": 0.216, "orbitals_of_the_edges_r2scan": {"valence": {"O 2p": 0.96, "La 5p": 0.011, "La 5d": 0.019, "La 4f": 0.006}, "conduction": {"O 2p": 0.022, "Sc 3d": 0.63, "La 5d": 0.099, "La 4f": 0.249}}, "gap_eV": {"r²SCAN": 4.437, "HSE06": 5.776, "dielectric-dependent hybrid": 6.172, "that hybrid with spin–orbit coupling": 6.168}, "structure_before_relaxing_A": {"symbols": ["O", "O", "O", "O", "O", "O", "O", "O", "O", "O", "O", "O", "Sc", "Sc", "Sc", "Sc", "La", "La", "La", "La"], "cell": [[5.733, 0.0, 0.0], [0.0, 5.733, 0.0], [0.0, 0.0, 8.107]], "positions": [[1.289925, 1.576575, -0.202692], [4.156425, 1.289925, 0.202692], [1.576575, 4.443075, -0.202692], [4.443075, 4.156425, 0.202692], [0.286626, 0.0, 2.02675], [2.579874, 2.8665, 2.02675], [1.289925, 1.576575, 4.256192], [4.156425, 1.289925, 3.850808], [1.576575, 4.443075, 4.256192], [4.443075, 4.156425, 3.850808], [-0.286626, 0.0, 6.08025], [3.153126, 2.8665, 6.08025], [0.0, 0.0, 0.0], [2.8665, 2.8665, 0.0], [0.0, 0.0, 4.0535], [2.8665, 2.8665, 4.0535], [2.8665, 0.0, 2.02675], [0.0, 2.8665, 2.02675], [2.8665, 0.0, 6.08025], [0.0, 2.8665, 6.08025]]}, "structure_after_relaxing_A": {"symbols": ["O", "O", "O", "O", "O", "O", "O", "O", "O", "O", "O", "O", "Sc", "Sc", "Sc", "Sc", "La", "La", "La", "La"], "cell": [[5.733, 0.0, 0.0], [0.0, 5.733, 0.0], [0.0, 0.0, 8.097501]], "positions": [[1.182107, 1.69116, 7.6738], [4.048607, 1.17534, 0.423701], [1.684393, 4.55766, 7.6738], [4.550893, 4.04184, 0.423701], [0.56364, 0.175148, 2.024375], [2.30286, 3.041648, 2.024375], [1.182107, 1.69116, 4.472452], [4.048607, 1.17534, 3.625049], [1.684393, 4.55766, 4.472452], [4.550893, 4.04184, 3.625049], [5.16936, -0.175148, 6.073126], [3.43014, 2.691352, 6.073126], [0.0, 0.0, -0.0], [2.8665, 2.8665, -0.0], [0.0, 0.0, 4.048751], [2.8665, 2.8665, 4.048751], [2.921745, -0.229547, 2.024375], [-0.055245, 2.636953, 2.024375], [2.811255, 0.229547, 6.073126], [0.055245, 3.096047, 6.073126]]}}], "superlattice": {"thicknesses_A": {"LaScO₃": 22.3, "PbZr₀.₅Hf₀.₅O₃": 27.2}, "atoms_held": [1, 3, 6, 8, 11, 14, 17, 20, 23, 26, 29, 31, 34, 36, 39, 42, 45, 48, 51, 53, 56, 59, 63, 66, 70, 73, 76, 79, 82, 85, 89, 92, 95, 98, 102, 105, 108, 111, 115, 118], "structure_before_relaxing_A": {"symbols": ["O", "O", "O", "O", "O", "O", "O", "O", "O", "O", "O", "O", "O", "O", "O", "O", "O", "O", "O", "O", "O", "O", "O", "O", "O", "O", "O", "O", "O", "O", "O", "O", "O", "Sc", "Sc", "Sc", "Sc", "Sc", "Sc", "Sc", "Sc", "Sc", "Sc", "Sc", "La", "La", "La", "La", "La", "La", "La", "La", "La", "La", "La", "O", "O", "O", "O", "O", "O", "O", "O", "O", "O", "O", "O", "O", "O", "O", "O", "O", "O", "O", "O", "O", "O", "O", "O", "O", "O", "O", "O", "O", "O", "O", "O", "O", "O", "O", "O", "O", "O", "O", "Zr", "Zr", "Zr", "Hf", "Hf", "Hf", "Hf", "Hf", "Hf", "Hf", "Zr", "Zr", "Zr", "Pb", "Pb", "Pb", "Pb", "Pb", "Pb", "Pb", "Pb", "Pb", "Pb", "Pb", "Pb", "Pb"], "cell": [[5.733, 0.0, 0.0], [0.0, 5.733, 0.0], [0.011281, 0.0, 49.468934]], "positions": [[1.193388, 1.69116, 49.045233], [1.182107, 1.69116, 7.6738], [1.182107, 1.69116, 15.771301], [4.048607, 1.17534, 8.521202], [4.048607, 1.17534, 16.618703], [1.695674, 4.55766, 49.045233], [1.684393, 4.55766, 7.6738], [1.684393, 4.55766, 15.771301], [4.550893, 4.04184, 8.521202], [4.550893, 4.04184, 16.618703], [0.56364, 0.175148, 2.024375], [0.56364, 0.175148, 10.121876], [0.56364, 0.175148, 18.219377], [2.30286, 3.041648, 2.024375], [2.30286, 3.041648, 10.121876], [2.30286, 3.041648, 18.219377], [1.182107, 1.69116, 4.472452], [1.182107, 1.69116, 12.569953], [1.182107, 1.69116, 20.667454], [4.048607, 1.17534, 3.625049], [4.048607, 1.17534, 11.72255], [4.048607, 1.17534, 19.820051], [1.684393, 4.55766, 4.472452], [1.684393, 4.55766, 12.569953], [1.684393, 4.55766, 20.667454], [4.550893, 4.04184, 3.625049], [4.550893, 4.04184, 11.72255], [4.550893, 4.04184, 19.820051], [5.16936, 5.557852, 6.073126], [5.16936, 5.557852, 14.170627], [3.43014, 2.691352, 6.073126], [3.43014, 2.691352, 14.170627], [3.43014, 2.691352, 22.268128], [-0.0, -0.0, -0.0], [5.733, -0.0, 8.097501], [5.733, -0.0, 16.195002], [2.8665, 2.8665, 8.097501], [2.8665, 2.8665, 16.195002], [5.733, -0.0, 4.048751], [5.733, -0.0, 12.146252], [5.733, -0.0, 20.243753], [2.8665, 2.8665, 4.048751], [2.8665, 2.8665, 12.146252], [2.8665, 2.8665, 20.243753], [2.921745, 5.503453, 2.024375], [2.921745, 5.503453, 10.121876], [2.921745, 5.503453, 18.219377], [5.677755, 2.636953, 2.024375], [5.677755, 2.636953, 10.121876], [5.677755, 2.636953, 18.219377], [2.811255, 0.229547, 6.073126], [2.811255, 0.229547, 14.170627], [0.055245, 3.096047, 6.073126], [0.055245, 3.096047, 14.170627], [0.055245, 3.096047, 22.268128], [1.182466, 1.693087, 24.118837], [1.185937, 1.693087, 32.488316], [1.189408, 1.693087, 40.857795], [4.037114, 1.181011, 24.599293], [4.040585, 1.181011, 32.968772], [4.044056, 1.181011, 41.338251], [4.036246, 1.181011, 0.238795], [1.697622, 4.551989, 24.121703], [1.701093, 4.551989, 32.491182], [1.704564, 4.551989, 40.860661], [4.55227, 4.039913, 24.602159], [4.555741, 4.039913, 32.971638], [4.559212, 4.039913, 41.341117], [4.551402, 4.039913, 0.241661], [0.342352, 0.046309, 26.462887], [0.345823, 0.046309, 34.832366], [0.349294, 0.046309, 43.201845], [2.527619, 2.912809, 26.442848], [2.53109, 2.912809, 34.812327], [2.534561, 2.912809, 43.181806], [1.172349, 1.685489, 28.784033], [1.17582, 1.685489, 37.153512], [1.179291, 1.685489, 45.522991], [4.050701, 1.173413, 28.303577], [4.054172, 1.173413, 36.673056], [4.057643, 1.173413, 45.042535], [1.687505, 4.559587, 28.786898], [1.690976, 4.559587, 37.156377], [1.694447, 4.559587, 45.525856], [4.565857, 4.047511, 28.306442], [4.569328, 4.047511, 36.675921], [4.572799, 4.047511, 45.0454], [5.392384, 5.686691, 22.258109], [5.395855, 5.686691, 30.627588], [5.399326, 5.686691, 38.997067], [5.402797, 5.686691, 47.366546], [3.210587, 2.820191, 30.647626], [3.214058, 2.820191, 39.017105], [3.217529, 2.820191, 47.386584], [5.733868, -0.0, 24.360498], [5.737339, -0.0, 32.729977], [5.74081, -0.0, 41.099456], [2.867368, 2.8665, 24.360498], [2.870839, 2.8665, 32.729977], [2.87431, 2.8665, 41.099456], [2.8665, 2.8665, 0.0], [5.735603, -0.0, 28.545237], [5.739074, -0.0, 36.914716], [5.742545, -0.0, 45.284195], [2.869103, 2.8665, 28.545237], [2.872574, 2.8665, 36.914716], [2.876045, 2.8665, 45.284195], [2.860224, 5.63973, 26.450938], [2.863695, 5.63973, 34.820417], [2.867166, 5.63973, 43.189896], [0.009747, 2.77323, 26.454798], [0.013218, 2.77323, 34.824277], [0.016689, 2.77323, 43.193756], [2.874511, 0.09327, 22.270058], [2.877982, 0.09327, 30.639537], [2.881453, 0.09327, 39.009016], [2.884924, 0.09327, 47.378495], [5.728459, 2.95977, 30.635677], [5.73193, 2.95977, 39.005156], [5.735401, 2.95977, 47.374635]]}, "structure_after_relaxing_A": {"symbols": ["O", "O", "O", "O", "O", "O", "O", "O", "O", "O", "O", "O", "O", "O", "O", "O", "O", "O", "O", "O", "O", "O", "O", "O", "O", "O", "O", "O", "O", "O", "O", "O", "O", "Sc", "Sc", "Sc", "Sc", "Sc", "Sc", "Sc", "Sc", "Sc", "Sc", "Sc", "La", "La", "La", "La", "La", "La", "La", "La", "La", "La", "La", "O", "O", "O", "O", "O", "O", "O", "O", "O", "O", "O", "O", "O", "O", "O", "O", "O", "O", "O", "O", "O", "O", "O", "O", "O", "O", "O", "O", "O", "O", "O", "O", "O", "O", "O", "O", "O", "O", "O", "Zr", "Zr", "Zr", "Hf", "Hf", "Hf", "Hf", "Hf", "Hf", "Hf", "Zr", "Zr", "Zr", "Pb", "Pb", "Pb", "Pb", "Pb", "Pb", "Pb", "Pb", "Pb", "Pb", "Pb", "Pb", "Pb"], "cell": [[5.733, 0.0, 0.0], [0.0, 5.733, 0.0], [0.011281, 0.0, 49.468934]], "positions": [[1.164239, 1.744589, 49.282949], [1.182107, 1.69116, 7.6738], [1.17827, 1.693256, 15.769743], [4.048607, 1.17534, 8.521202], [4.039744, 1.167013, 16.612044], [1.765489, 4.611271, 49.27733], [1.684393, 4.55766, 7.6738], [1.685086, 4.558716, 15.77494], [4.550893, 4.04184, 8.521202], [4.549527, 4.042553, 16.62378], [0.525256, 0.158059, 2.038956], [0.56364, 0.175148, 10.121876], [0.553907, 0.171206, 18.21614], [2.348167, 3.01241, 2.024819], [2.30286, 3.041648, 10.121876], [2.320912, 3.032684, 18.217427], [1.177424, 1.700037, 4.45992], [1.182107, 1.69116, 12.569953], [1.09078, 1.763936, 20.581694], [4.046822, 1.178541, 3.643929], [4.048607, 1.17534, 11.72255], [4.049069, 1.190142, 19.802597], [1.694751, 4.56539, 4.456145], [1.684393, 4.55766, 12.569953], [1.637639, 4.51943, 20.586055], [4.553294, 4.03761, 3.647984], [4.550893, 4.04184, 11.72255], [4.538535, 4.044981, 19.876005], [5.170707, 5.556113, 6.078365], [5.16936, 5.557852, 14.170627], [3.428319, 2.690883, 6.078386], [3.43014, 2.691352, 14.170627], [3.36649, 2.850682, 22.32545], [0.01796, -0.043091, -0.017073], [5.733, 0.0, 8.097501], [5.727982, 0.003219, 16.195036], [2.8665, 2.8665, 8.097501], [2.868931, 2.861844, 16.195974], [5.724427, -0.00312, 4.052706], [5.733, 0.0, 12.146252], [5.732556, 0.016127, 20.232297], [2.878893, 2.869295, 4.066824], [2.8665, 2.8665, 12.146252], [2.846657, 2.83197, 20.245398], [2.897148, 5.519859, 2.037195], [2.921745, 5.503453, 10.121876], [2.913836, 5.490783, 18.219104], [5.689286, 2.627077, 2.037987], [5.677755, 2.636953, 10.121876], [5.683431, 2.648045, 18.236794], [2.813086, 0.22762, 6.076556], [2.811255, 0.229547, 14.170627], [0.054989, 3.094897, 6.075476], [0.055245, 3.096047, 14.170627], [0.033144, 3.107293, 22.210975], [1.158394, 1.715155, 23.996533], [1.185937, 1.693087, 32.488316], [1.1828, 1.70268, 40.856103], [4.039111, 1.198775, 24.6822], [4.040585, 1.181011, 32.968772], [4.050696, 1.191394, 41.336423], [4.101159, 1.272574, 0.450613], [1.593876, 4.464069, 23.994735], [1.701093, 4.551989, 32.491182], [1.711207, 4.562368, 40.857474], [4.545651, 4.042345, 24.615387], [4.555741, 4.039913, 32.971638], [4.552791, 4.048183, 41.333094], [4.474733, 4.110536, 0.464293], [0.362139, -0.031255, 26.464842], [0.345823, 0.046309, 34.832366], [0.363496, 0.084069, 43.196856], [2.51686, 2.923439, 26.440757], [2.53109, 2.912809, 34.812327], [2.521693, 2.945353, 43.172765], [1.182688, 1.676109, 28.793377], [1.17582, 1.685489, 37.153512], [1.182229, 1.699381, 45.483491], [4.049589, 1.174658, 28.291524], [4.054172, 1.173413, 36.673056], [4.105795, 1.229812, 45.001009], [1.678166, 4.552525, 28.808161], [1.690976, 4.559587, 37.156377], [1.704027, 4.576801, 45.502729], [4.55579, 4.058639, 28.294823], [4.569328, 4.047511, 36.675921], [4.527681, 4.097235, 45.021712], [5.320666, 5.580844, 22.320137], [5.390921, 5.67413, 30.626304], [5.399326, 5.686691, 38.997067], [5.452221, 5.894594, 47.357936], [3.218446, 2.820559, 30.646461], [3.214058, 2.820191, 39.017105], [3.163016, 2.96075, 47.385042], [5.717383, 0.046907, 24.361795], [5.737339, 0.0, 32.729977], [5.739458, -0.006571, 41.10129], [2.874386, 2.868413, 24.34259], [2.870839, 2.8665, 32.729977], [2.874453, 2.863076, 41.094339], [2.856161, 2.84118, -0.028482], [5.743827, 0.015714, 28.542618], [5.739074, 0.0, 36.914716], [5.731562, -0.035405, 45.291166], [2.856862, 2.872686, 28.538515], [2.872574, 2.8665, 36.914716], [2.886853, 2.839699, 45.25868], [2.891897, 5.665885, 26.48996], [2.863695, 5.63973, 34.820417], [2.859132, 5.593842, 43.184859], [-0.019084, 2.884319, 26.449235], [0.013218, 2.77323, 34.824277], [0.01702, 2.709163, 43.188934], [2.818991, 0.070754, 22.181193], [2.877125, 0.099633, 30.648977], [2.881453, 0.09327, 39.009016], [2.832601, -0.14462, 47.374052], [5.722972, 2.978948, 30.645253], [5.73193, 2.95977, 39.005156], [5.775145, 2.6456, 47.370371]]}}, "run_times": ["r²SCAN relaxation of a strained layer in the DFT code, 4 runs (20 atoms): 45 to 198 s each on 16 vCPUs (Intel Xeon).", "r²SCAN bands and permittivity of a strained layer in the DFT code, 2 runs (20 atoms): 61 to 129 s each on 16 vCPUs (AMD EPYC, Intel Xeon).", "r²SCAN, HSE06, dielectric-dependent hybrid and spin–orbit levels of a strained layer in the DFT code, 2 runs (20 atoms): 133 to 186 s each on 16 vCPUs (AMD EPYC).", "r²SCAN relaxation of the superlattice (120 atoms): 276 s on 16 vCPUs (AMD EPYC)."]}